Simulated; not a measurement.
{"formula": "Ca6PdO8", "space_group": "Fm-3m", "property": "band gap under pressure", "method": {"name": "r²SCAN, from cells of slightly less and more volume with the shape and atoms relaxed, at 0 K", "program": "dft", "known_error": "In our tests of r²SCAN on nine mostly stiff crystals without moments, the gap's dE/d ln V was on average 1.0 eV from the measured one and its dE/dP 7 meV per GPa, though a soft crystal's error per GPa can be many times that."}, "notes": ["The remaining notes are on the crystal's structure and ground state.", "In our tests on compounds of Rh, Ir, Pd, Pt or Au with oxygen or a halogen, the gap in r²SCAN was typically 30 to 50% narrower than HSE06's, which may itself be too wide."], "caution": "Some of these results are doubtful; see the notes after them.", "values": {"gap_slope_with_pressure_meV_per_GPa": 1.9, "gap_slope_with_log_volume_eV": -0.22, "least_direct_gap_slope_with_log_volume_eV": -0.22, "hydrostatic_bulk_modulus_GPa": 113}, "structure": {"cell": {"a": 9.435}, "sites": [["Ca", "24d", 0, 0.25, 0.25], ["Pd", "4a", 0, 0, 0], ["O", "8c", 0.25, 0.25, 0.25], ["O", "24e", 0.2195, 0, 0]], "relaxed_in": "r²SCAN", "starting_structure": "a guess, made by putting other elements into another crystal's structure, and relaxing or resizing it with learned potentials"}, "ground_state": {"method": "r²SCAN", "program": "dft", "energy_above_hull_meV_per_atom": 0, "band_gap_eV": 1.9, "magnetic_order": "none"}, "notes_on_the_results": {"notes": ["With 2% less and more volume (steps of 0.02 in ln V), and the shape and atoms relaxed, the pressure changes by +2.36 and −2.17 GPa, which is a bulk modulus of 113 GPa.", "The r²SCAN gap changes by +3 meV when squeezed and by −5 meV when stretched, so dE/d ln V is −0.22 eV and dE/dP is 1.9 meV per GPa.", "The gap stays direct, so the least direct gap has nearly the same slope.", "A slope of under 1 eV in the volume is within the method's error, so even its sign is unsure."]}, "run_times": {"this_property": ["r²SCAN relaxation in a fixed cell, 3 runs (15 atoms, 6×6×6 k-mesh): from 6 s (1 step) to 12 s (3 steps) on 16 vCPUs (AMD EPYC), summing to 26 s.", "r²SCAN single point with band energies, 3 runs (15 atoms, 4×4×4 k-mesh, bands at 22 k-points): 12 to 13 s each on 4 vCPUs (AMD EPYC), summing to 37 s.", "Together these used 9.4 vCPU-minutes."]}}